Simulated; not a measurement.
{"formula": "NH4PdCl3", "space_group": "P-4m2", "property": "band gap", "method": {"name": "HSE06, without phonons or spin–orbit coupling", "program": "dft", "known_error": "In our one test on a magnet of a 4d or 5d metal HSE06's gap was about 2 eV wider than the measured one, and in 44 magnetic insulators of 3d metals it missed by 0.7 eV on average."}, "notes": ["Whether the gap is direct is judged in the zone of the magnetic cell, which is twice as large as the crystal's primitive cell and folds its bands.", "The remaining notes are on the crystal's structure and ground state.", "r²SCAN can choose the wrong magnetic order, or give one to a crystal that really has none."], "structure": {"cell": {"a": 4.969, "c": 4.924}, "sites": [["N", "1a", 0, 0, 0], ["H", "4j", 0.1682, 0, 0.1209], ["Pd", "1c", 0.5, 0.5, 0.5], ["Cl", "1b", 0.5, 0.5, 0], ["Cl", "2g", 0, 0.5, 0.5135]], "relaxed_in": "r²SCAN", "starting_structure": "a calculated one from the Alexandria database"}, "values": {"band_gap_eV": 1.28, "gap_type": "indirect", "least_direct_gap_eV": 2.04, "sizes_of_the_largest_moments_within_atomic_spheres_μB": {"Pd": 1.0}}, "ground_state": {"method": "r²SCAN", "program": "dft", "energy_above_hull_meV_per_atom": 12, "band_gap_eV": 0.23, "magnetic_order": "antiferromagnetic"}, "run_times": {"this_property": ["HSE06 single point with band energies, 2 runs (18 atoms, 3×3×3 k-mesh, spin-polarised): 39 s (bands at 3 k-points) and 58 s (bands at 5 k-points) on 16 vCPUs (Intel Xeon)."]}}